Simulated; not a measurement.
{"formula": "NiCl2", "space_group": "R-3m", "property": "the electronic and static permittivities, Born charges and optical vibrations at Γ", "method": {"name": "the dielectric response, starting from the crystal as relaxed in BLYP", "program": "our DFT code", "run_in": "BLYP", "as_run": ["Our DFT code calculated the response to a field and the vibrations at Γ by perturbation theory in BLYP, for the relaxed crystal, in its magnetic order."], "by_quantity": ["birefringence: BLYP, of the electrons alone, at long wavelengths; in size", "refractive index: BLYP, of the electrons alone, at long wavelengths"], "in_general": "Perturbation theory gives the electronic permittivity and, except in most magnets, the Born charges. Where it can't take the ground state's functional, another stands in. Harmonic vibrations give the ions' part. Against measurements, r²SCAN's electronic permittivity was typically 5% off (HSE06's 2%), at worst 31% high or 66% low, and the top frequency 3%. Across 120 crystals, r²SCAN's static permittivity was typically 4% off below 20, and 21% above. Our DFT code gives the electrons' response and force constants. A repeat uses VASP. Our own scripts take slopes where runs give only forces or Berry phases, impose symmetry and sum rules, find the modes, and apply Gonze and Lee's formulas.", "caveats": ["In our tests r²SCAN's ε∞ was 7% above measurement in GaAs, but 29% in Cu₂O, whose band edge has d states."]}, "notes": ["Our DFT code calculated the response to a field and the vibrations at Γ by perturbation theory in BLYP, for the relaxed crystal, in its magnetic order."], "caution": "Some of these results are doubtful; see the notes after them.", "structure": {"cell": {"a": 3.579, "c": 30.669}, "sites": [["Ni", "3a", 0, 0, 0], ["Cl", "6c", 0, 0, 0.2902]], "relaxed_in": "BLYP", "starting_structure": "a measured one from the Crystallography Open Database"}, "values": {"electronic_permittivity": 2.92, "static_permittivity": 4.2, "refractive_index": 1.71, "birefringence": 0.6, "lowest_optical_vibration_at_Γ_in_cm⁻¹": 146, "highest_vibration_at_Γ_without_the_longitudinal_shift_in_cm⁻¹": 245, "highest_vibration_at_Γ_with_the_longitudinal_shift_in_cm⁻¹": 248}, "notes_on_the_results": {"notes": ["Electronic permittivity ε∞, with the ions held: 3.56 in the plane of a and b and 1.65 along c, with a mean of 2.92. Well below the gap and above the vibrations, the mean gives a refractive index of 1.710, and the birefringence is 0.600, with the lower index for a field along c. In BLYP, whose gaps are usually too narrow, the least direct gap is only 1.49 eV, so the index and the figures that follow from it may be too large. In our tests r²SCAN's ε∞ was 7% above measurement in GaAs, but 29% in Cu₂O, whose band edge has d states.", "Born charges in e, as means over directions: Ni +1.63 (principal values +0.45, +2.22 and +2.22), Cl −0.81 (principal values −1.11, −1.11 and −0.23).", "Static permittivity, with the ions free and the cell held: 5.48 in the plane of a and b and 1.70 along c, with a mean of 4.22. Of the 1.30 that the ions add to the mean, 1.28 comes from the vibration at 186 cm⁻¹ (kinetic energy 55% Ni and 45% Cl). The polar vibrations' mean frequency, weighted by what each adds and taken over inverse squares, is 186 cm⁻¹.", "Optical vibrations at Γ, without the longitudinal shift, in cm⁻¹: 146 (×2), 186* (×2), 235, 245*. Those marked * are infrared-active. The lowest one's kinetic energy is 100% Cl, and the highest one's 55% Ni and 45% Cl. With the field that a long polar wave brings, the highest frequency in any direction is 248 cm⁻¹."], "on_the_method": {"caveats": ["In BLYP, whose gaps are usually too narrow, the least direct gap is only 1.49 eV, so the index and the figures that follow from it may be too large.", "Its layers, chains or molecules are all but unbound in this functional, so its volume probably depends on where the relaxation stopped."]}}, "run_times": {"this_calculation": ["Our DFT code, BLYP DFPT Γ-point phonons, permittivity and Born charges with their ground state (3 atoms, 196 k-points, 448-point k-mesh for the field's response in a reduced basis, spin-polarised): 2.9 min on 4 vCPUs (AMD EPYC)."]}}